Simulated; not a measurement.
{"formula": "Ge4Se3S", "space_group": "P-1", "property": "refractive index and optical absorption", "method": {"name": "r²SCAN+rVV10 by independent particles, moved to HSE06's gap, without excitons, local fields, phonons or spin–orbit coupling", "program": "dft", "known_error": "In our tests on 54 crystals with direct gaps over 1.2 eV, it missed the refractive index measured below the gap by 3% on average, while Abbe numbers were about a quarter too high, and absorption near the edge was often only half the measured."}, "notes": ["Local fields would lower the index and the absorption most for light polarised perpendicular to its layers. In our tests on four layered semiconductors, that index less the one within the layers was 0.2 to 0.6 too high, so a large birefringence may be half the real one, and a small one many times too small or of the wrong sign.", "The onsets share the error of HSE06's gap. In our tests on 150 semiconductors to which it gave 1 to 4 eV, HSE06 missed the measured gap by 0.3 eV on average, and was up to about 1 eV too narrow in ionic ones.", "The remaining notes are on the crystal's structure and ground state.", "The gap in r²SCAN+rVV10 is typically 20 to 30% too narrow, by our tests."], "caution": "Some of these results are doubtful; see the notes after them.", "structure": {"cell": {"a": 5.877, "b": 5.877, "c": 11.481, "alpha": 101.78, "beta": 102.24, "gamma": 100.62}, "sites": [["Ge", "2i", 0.1279, 0.2457, 0.1247], ["Ge", "2i", 0.2415, 0.6162, 0.6207], ["Ge", "2i", 0.244, 0.8698, 0.3799], ["Ge", "2i", 0.3624, 0.255, 0.8678], ["Se", "2i", 0.2074, 0.6968, 0.1511], ["Se", "2i", 0.2975, 0.8065, 0.8499], ["Se", "2i", 0.3034, 0.2988, 0.3547], ["S", "2i", 0.1889, 0.2113, 0.6501]], "relaxed_in": "r²SCAN+rVV10", "starting_structure": "an ordered model of a disordered alloy, made by putting other elements into a structure from the Materials Project or the Crystallography Open Database and relaxing it with the learned potential PET-OMat"}, "values": {"refractive_index_at_long_wavelengths": 3.46, "electronic_permittivity": 12.0, "refractive_index_at_589_nm": 4.41, "refractive_index_at_589_nm_by_polarisation": {"at 34° from b": 4.34, "at 43° from a": 4.31, "at 23° from c": 4.59}, "birefringence_at_long_wavelengths": 0.078, "birefringence_at_589_nm": 0.278, "abbe_number": null, "onset_of_direct_absorption_at_1_per_μm_eV": 1.94, "onset_above_band_gap_eV": 0.48, "onset_of_direct_absorption_at_10_per_μm_eV": 2.22, "direct_absorption_at_589_nm_per_μm": 6.8, "efficiency_of_an_ideal_solar_cell_0.5_μm_thick_by_direct_absorption_percent": 22.0}, "ground_state": {"method": "r²SCAN+rVV10", "program": "dft", "energy_above_hull_meV_per_atom": 31, "magnetic_order": "none"}, "notes_on_the_results": {"notes": ["Every transition is moved up by 0.34 eV, which makes the least direct gap 1.45 eV, as in HSE06. That is also its band gap.", "The transition across r²SCAN+rVV10's least direct gap, at Γ, is weak: its Kane energy 2|p|²/m is 0.20 eV, as a mean over polarisations. The first transition at that point whose mean Kane energy is 1 eV or more lies 0.97 eV higher.", "Direct absorption that is under 1 per μm, but can still matter in a thick piece, begins at the least direct gap of 1.45 eV.", "Some polarisation reaches 1 per μm at 1.56 eV, and at 2.16 eV all of them do, a spread of 0.60 eV. The first polarisation lies at 49° from c and the last at 50° from b, 90° apart.", "Up to 8 eV, the mean ε₂, smoothed, has a peak of 20 at 4.5 eV.", "Light of 589 nm lies above the direct gap, so the index there is the real part of a complex one, which we haven't tested and which can change fast with the wavelength. The mean index rises by 0.3411 from 656 to 486 nm, for an Abbe number of 10.0, which doesn't count, since the crystal absorbs at or near those wavelengths.", "Sunlight (AM1.5G) offers 30.7 mA/cm² above the band gap of 1.45 eV, of which a film 500 nm thick on a mirror, with no reflection at its front, absorbs 20.9. With only the radiative loss of a perfect absorber with that gap, a film's efficiency would be 22.0%."]}, "run_times": {"this_property": ["HSE06 single point with band energies (16 atoms, 60 k-points, bands at 9 k-points): 42 s on 32 vCPUs (AMD EPYC).", "r²SCAN+rVV10 single point with independent-particle optics, 2 runs (16 atoms, 60 k-points): 23 s (1 k-point for the optics, 24 empty bands) and 6.2 min (69 empty bands) on 16 vCPUs (AMD EPYC).", "Together these used 2.1 vCPU-hours."]}}